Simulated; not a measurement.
{"formula": "KAgHfSeS2", "space_group": "P2_1/m", "property": "effective masses", "method": {"name": "r²SCAN without spin–orbit coupling or phonons, as the bare bands' conductivity masses, averaged over each edge's carriers at 300 K", "program": "The DFT code and BoltzTraP2 26.3.1"}, "notes": ["A carrier's mass is the harmonic mean over directions.", "The distance to the next band is the least at one k-point, among the states within 0.1 eV of the edge.", "Coordinates of k are in the reciprocal axes of the conventional cell.", "The remaining notes are on the crystal's structure and ground state.", "r²SCAN puts Cu's and Ag's filled d levels too high, so such a compound's gap is typically 0.6 to 1.1 eV too narrow, and can close."], "caution": "Some of these results are doubtful; see the notes after them.", "structure": {"cell": {"a": 8.288, "b": 3.843, "c": 9.591, "beta": 108.88}, "sites": [["K", "2e", 0.2283, 0.25, 0.256], ["Ag", "2e", 0.0708, 0.25, 0.6062], ["Hf", "2e", 0.6799, 0.25, 0.1536], ["Se", "2e", 0.7246, 0.25, 0.4388], ["S", "2e", 0.1254, 0.25, 0.8768], ["S", "2e", 0.5407, 0.25, 0.8685]], "relaxed_in": "r²SCAN", "starting_structure": "a calculated one from the Open Quantum Materials Database"}, "values": {"electron_mass_mₑ": 0.87, "electron_masses_by_direction_mₑ": {"along b": 0.38, "at 4° from a": 1.4, "at 4° from the normal to the ab plane": 12}, "electron_density_of_states_mass_mₑ": 1.5, "effective_density_of_conduction_states_at_300_K_per_cm3": 4.4e+19, "conduction_bottom_at": "zone-boundary point k = (0, 0, 0.5)", "distance_to_the_next_conduction_band_eV": 0.3, "hole_mass_mₑ": 0.76, "hole_masses_by_direction_mₑ": {"along b": 0.32, "at 2° from [101]": 1.2, "at 7° from [10−1]": 12}, "hole_density_of_states_mass_mₑ": 1.4, "effective_density_of_valence_states_at_300_K_per_cm3": 4e+19, "valence_top_at": "Γ", "distance_to_the_next_valence_band_eV": 0.62}, "ground_state": {"method": "r²SCAN", "program": "dft", "energy_above_hull_meV_per_atom": 9, "magnetic_order": "none"}, "notes_on_the_results": {"notes": ["The gap of these bands, 0.72 eV, is well under HSE06's with spin–orbit coupling, 1.20, so their edges may be other states than the real ones, or have other shapes."], "on_the_method": {"known_error": "These bands' gap is far from HSE06's, which our tests don't cover, and a light band's mass can then be off by a factor of two or more."}}, "run_times": {"this_property": ["r²SCAN single point with band energies, 6 runs (12 atoms, 80 k-points): from 10 s (bands at 138 k-points) to 19 s (bands at 258 k-points) on 16 vCPUs, summing to 83 s.", "BoltzTraP2, band interpolation and Boltzmann transport (12 atoms, 3 bands, 681 irreducible k-points): 29 s on 4 vCPUs (AMD EPYC).", "Together these used 24 vCPU-minutes."]}}